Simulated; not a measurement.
{"formula": "Rb2ZnH4", "space_group": "Pnma", "property": "band gap under pressure", "method": {"name": "r²SCAN, from cells of slightly less and more volume with the shape and atoms relaxed, at 0 K", "program": "dft", "known_error": "In our tests of r²SCAN on nine mostly stiff crystals without moments, the gap's dE/d ln V was on average 1.0 eV from the measured one and its dE/dP 7 meV per GPa, though a soft crystal's error per GPa can be many times that."}, "notes": ["The remaining notes are on the crystal's structure and ground state.", "The gap in r²SCAN is typically 20 to 30% too narrow, by our tests."], "caution": "Some of these results are doubtful; see the notes after them.", "structure": {"cell": {"a": 8.142, "b": 5.997, "c": 10.55}, "sites": [["Rb", "4c", 0.0172, 0.25, 0.185], ["Rb", "4c", 0.3407, 0.25, 0.9045], ["Zn", "4c", 0.2578, 0.25, 0.5825], ["H", "4c", 0.1949, 0.25, 0.4337], ["H", "4c", 0.459, 0.25, 0.5937], ["H", "8d", 0.1835, 0.0261, 0.652]], "relaxed_in": "r²SCAN", "starting_structure": "a calculated one from the Materials Project"}, "values": {"gap_slope_with_pressure_meV_per_GPa": 92.4, "gap_slope_with_log_volume_eV": -1.57, "least_direct_gap_slope_with_log_volume_eV": -0.7, "hydrostatic_bulk_modulus_GPa": 17.0}, "ground_state": {"method": "r²SCAN", "program": "dft", "energy_above_hull_meV_per_atom": 0, "band_gap_eV": 4.58, "magnetic_order": "none"}, "notes_on_the_results": {"notes": ["With 2% less and more volume (steps of 0.02 in ln V), and the shape and atoms relaxed, the pressure changes by +0.36 and −0.33 GPa, which is a bulk modulus of 17.0 GPa. Each 1% of volume changes a by 0.38%, b by 0.30% and c by 0.32%.", "The r²SCAN gap changes by +29 meV when squeezed and by −34 meV when stretched, so dE/d ln V is −1.57 eV and dE/dP is 92.4 meV per GPa.", "The least direct gap changes by +14 meV when squeezed and by −14 meV when stretched, so its dE/d ln V is −0.70 eV and its dE/dP is 41.2 meV per GPa.", "A slope of under 1 eV in the volume is within the method's error, so even its sign is unsure."]}, "run_times": {"this_property": ["r²SCAN relaxation in a fixed cell, 6 runs (28 atoms, 80 k-points): from 10 s (1 step) to 22 s (3 steps) on 16 vCPUs (AMD EPYC), summing to 1.7 min.", "r²SCAN single point with band energies, 3 runs (28 atoms, 24 k-points): from 12 s (bands at 56 k-points) to 15 s (bands at 55 k-points) on 16 vCPUs (AMD EPYC), summing to 40 s.", "Together these used 38 vCPU-minutes."]}}